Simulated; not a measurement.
{"formula": "Sc3Ni2", "space_group": "R-3", "property": "plasma frequency and Fermi velocity", "method": {"name": "r²SCAN", "program": "The DFT code and BoltzTraP2 26.3.1", "known_error": "In our tests on 28 metals, its plasma frequencies missed the measured ones by 13% in the median and were mostly too high, most of all in the magnets Fe and FeSn, at 1.7 and 2.6 times the measured."}, "notes": ["BoltzTraP2 interpolated the bands from 2892 irreducible k-points. The sums over the Fermi surface are at 300 K, without spin–orbit coupling. The plasma frequency is Drude's, unscreened. All electrons are taken to have one mean free path λ, which isn't calculated. Correlations that make electrons heavier are left out."], "structure": {"cell": {"a": 7.954, "c": 14.798}, "sites": [["Sc", "3a", 0, 0, 0], ["Sc", "6c", 0, 0, 0.2087], ["Sc", "18f", 0.0137, 0.2513, 0.5928], ["Ni", "18f", 0.0205, 0.6081, 0.5645]], "relaxed_in": "r²SCAN", "starting_structure": "a calculated one from the Open Quantum Materials Database"}, "values": {"plasma_frequency_eV": 1.74, "rms_fermi_velocity_1e5_m_per_s": 1.28, "resistivity_times_mean_free_path_1e-16_ohm_m2": 22.7, "lowest_plasma_frequency_eV": 1.61, "highest_plasma_frequency_eV": 1.98, "resistivity_times_mean_free_path_along_best_axis_1e-16_ohm_m2": 17.8, "resistivity_times_mean_free_path_along_worst_axis_1e-16_ohm_m2": 26.3}, "ground_state": {"method": "r²SCAN", "program": "dft", "energy_above_hull_meV_per_atom": 36, "magnetic_order": "none"}, "notes_on_the_results": {"notes": ["The plasma frequency is 1.61 eV in the ab plane and 1.98 along c, with a root mean square of 1.74. On their own k-mesh, these sums have 1.28 states per eV and atom at the Fermi level.", "The resistivity times λ is 26.3 × 10⁻¹⁶ Ω m² in the ab plane and 17.8 along c, with a harmonic mean of 22.7."]}, "run_times": {"this_property": ["r²SCAN single point with band energies, 4 runs (15 atoms, 162 k-points): from 55 s (bands at 366 k-points) to 1.9 min (bands at 320 k-points) on 4 vCPUs, summing to 5.3 min.", "r²SCAN single point with band energies, 8 runs (15 atoms, 162 k-points): from 28 s (bands at 172 k-points) to 61 s (bands at 723 k-points) on 16 vCPUs, summing to 6.2 min.", "r²SCAN single point with band energies (15 atoms, 162 k-points, bands at 320 k-points): 3 s on one H100 GPU.", "BoltzTraP2, band interpolation and Boltzmann transport, 5 runs (15 atoms, 10 bands): from 4 s (60 irreducible k-points) to 41 s (2,892 irreducible k-points) on 4 vCPUs (Intel Xeon), summing to 63 s.", "Together these used 2.1 vCPU-hours and 3 s of an H100."]}}